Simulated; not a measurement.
{"formula": "TaN", "space_group": "I4_1md", "property": "effective masses", "method": {"name": "r²SCAN without spin–orbit coupling or phonons, as the bare bands' conductivity masses, averaged over each edge's carriers at 300 K", "program": "The DFT code and BoltzTraP2 26.3.1", "known_error": "In our tests against HSE06 with spin–orbit coupling, r²SCAN's mean masses were 8% off for the electrons of 12 semiconductors and 13% off for the holes of nine, which were mostly too light."}, "notes": ["A carrier's mass is the harmonic mean over directions.", "The distance to the next band is the least at one k-point, among the states within 0.1 eV of the edge.", "Spin–orbit coupling on its heavy atoms can change the masses markedly.", "Coordinates of k are in the reciprocal axes of the conventional cell.", "The remaining notes are on the crystal's structure and ground state.", "With spin–orbit coupling a gap in r²SCAN is usually too narrow, so it needn't be nearer the real one than the gap without."], "structure": {"cell": {"a": 2.901, "c": 10.239}, "sites": [["Ta", "4a", 0, 0, 0], ["N", "4a", 0, 0, 0.4185]], "relaxed_in": "r²SCAN", "starting_structure": "a calculated one from the Alexandria database"}, "values": {"electron_mass_mₑ": 0.49, "electron_masses_by_direction_mₑ": {"in the ab plane": 0.5, "along c": 0.47}, "electron_density_of_states_mass_mₑ": 1.7, "effective_density_of_conduction_states_at_300_K_per_cm3": 5.7e+19, "conduction_bottom_at": "near k = (0.24, 0.22, 0)", "distance_to_the_next_conduction_band_eV": 0.72, "hole_mass_mₑ": 0.21, "hole_masses_by_direction_mₑ": {"in the ab plane": 0.18, "along c": 0.34}, "hole_density_of_states_mass_mₑ": 0.53, "effective_density_of_valence_states_at_300_K_per_cm3": 9.8e+18, "valence_top_at": "near k = (0.32, 0, 1)", "distance_to_the_next_valence_band_eV": 2.06}, "ground_state": {"method": "r²SCAN", "program": "dft", "energy_above_hull_meV_per_atom": 60, "magnetic_order": "none"}, "notes_on_the_results": {"notes": ["The remaining notes are on the crystal's structure and ground state.", "The crystal lies 60 meV per atom above another structure of this formula, a measured one (COD 2106407) in space group P-62m.", "At its size, the gap in r²SCAN is typically 20 to 40% too narrow, by our tests, and can be under half the real one."]}, "run_times": {"this_property": ["r²SCAN single point with band energies, 6 runs (4 atoms, 512 k-points): from 6 s (bands at 108 k-points) to 10 s (bands at 320 k-points) on 4 vCPUs (AMD EPYC), summing to 50 s.", "BoltzTraP2, band interpolation and Boltzmann transport (4 atoms, 2 bands, 610 irreducible k-points): 10 s on 4 vCPUs (AMD EPYC).", "Together these used 4.0 vCPU-minutes."]}}